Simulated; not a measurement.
{"formula": "ScF3", "space_group": "Pm-3m", "property": "refractive index and optical absorption", "method": {"name": "r²SCAN by independent particles, moved to HSE06's gap, without excitons, local fields, phonons or spin–orbit coupling", "program": "dft", "known_error": "In our tests on 54 crystals with direct gaps over 1.2 eV, it missed the refractive index measured below the gap by 3% on average, while Abbe numbers were about a quarter too high, and absorption near the edge was often only half the measured."}, "notes": ["The onsets rest on HSE06's gap, which is too narrow in such halides, and leave out excitons, which lower a real edge and so take back part of that error. In our tests on five, that gap lay from 1.5 eV under the measured edge of absorption to 0.3 above it.", "The remaining notes are on the crystal's structure and ground state.", "The gap of a halide in r²SCAN is typically 25 to 35% too narrow, by our tests."], "values": {"refractive_index_at_long_wavelengths": 1.42, "electronic_permittivity": 2.01, "refractive_index_at_589_nm": 1.43, "abbe_number": 75, "onset_of_direct_absorption_at_1_per_μm_eV": 9.31, "onset_above_band_gap_eV": 0.51, "onset_of_direct_absorption_at_10_per_μm_eV": 9.33, "direct_absorption_at_589_nm_per_μm": 0, "efficiency_of_an_ideal_solar_cell_0.5_μm_thick_by_direct_absorption_percent": 0.0}, "measured": ["The measured refractive index is 1.4, for light of 589 nm, by refractometry, on a single crystal (Karimov et al., Crystals, 2019).", "An index that is measured with visible or near-infrared light lies above its long-wavelength limit, and the more so the nearer the light is to the gap.", "Measured: refractive index 1.401 (at 589 nm, only one index listed)."], "structure": {"cell": {"a": 4.03}, "sites": [["Sc", "1a", 0, 0, 0], ["F", "3d", 0.5, 0, 0]], "relaxed_in": "r²SCAN", "starting_structure": "a measured one from the Crystallography Open Database"}, "ground_state": {"method": "r²SCAN", "program": "dft", "energy_above_hull_meV_per_atom": 0, "magnetic_order": "none"}, "notes_on_the_results": {"notes": ["Every transition is moved up by 1.81 eV, which makes the least direct gap 9.31 eV, as in HSE06. The band gap in HSE06 is 8.80 eV, and without phonons nothing is absorbed between the two.", "The transition across r²SCAN's least direct gap, at Γ, is allowed: its Kane energy 2|p|²/m is 1.1 eV, as a mean over polarisations. Several states lie at each end, and the Kane energy is summed over those at one end. Another strong transition lies only 0.05 eV higher, and isn't counted.", "Up to 16 eV, the mean ε₂, smoothed, has peaks of 3.5 at 10.1 eV and 3.8 at 12.4 eV."]}, "run_times": {"this_property": ["HSE06 single point with band energies (4 atoms, 5×5×5 k-mesh, bands at 1 k-point): 18 s on 16 vCPUs (AMD EPYC).", "r²SCAN single point with independent-particle optics, 2 runs (4 atoms, 256 k-points): 3 s (1 k-point for the optics, 17 empty bands) and 7 s (23 empty bands) on 4 vCPUs (Intel Xeon).", "Together these used 5.5 vCPU-minutes."]}}